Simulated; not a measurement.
{"formula": "K2CoBr5", "space_group": "I4mm", "property": "effective masses", "method": {"name": "r²SCAN+U+rVV10 without spin–orbit coupling or phonons, as the bare bands' conductivity masses, averaged over each edge's carriers at 300 K", "program": "The DFT code and BoltzTraP2 26.3.1", "known_error": "We have no test on magnets, whose masses depend strongly on the functional and the U."}, "notes": ["A carrier's mass is the harmonic mean over directions.", "The distance to the next band is the least at one k-point, among the states within 0.1 eV of the edge.", "The masses are averaged over magnetic domains.", "A density-of-states mass is that of one band with both spins which would hold as many carriers.", "The moments are held in their order, which a real crystal may have lost at 300 K. Another order, even of nearly the same energy, can halve or double a heavy mass.", "These masses can depend strongly on the U, and with the same U two codes differed by a quarter in one of our tests. Real carriers in such a crystal may hop as small polarons, which are left out.", "Coordinates of k are in the reciprocal axes of the conventional cell.", "The remaining notes are on the crystal's structure and ground state.", "In our tests on five chlorides and bromides, the gap in r²SCAN with a U was up to 1.5 eV too narrow.", "r²SCAN+U+rVV10 can choose the wrong magnetic order, or give one to a crystal that really has none."], "caution": "Some of these results are doubtful; see the notes after them.", "values": {"electron_mass_mₑ": 0.92, "electron_masses_by_direction_mₑ": {"in the ab plane": 0.63, "along c": 14}, "electron_density_of_states_mass_mₑ": 2.1, "effective_density_of_conduction_states_at_300_K_per_cm3": 7.7e+19, "conduction_bottom_at": "zone-boundary point k = (0, 0, 1)", "distance_to_the_next_conduction_band_of_its_spin_eV": 3.79, "distance_to_the_conduction_bottom_of_the_other_spin_eV": 2.02, "hole_mass_mₑ": 0.51, "hole_masses_by_direction_mₑ": {"in the ab plane": 0.39, "along c": 1.3}, "hole_density_of_states_mass_mₑ": 1.7, "effective_density_of_valence_states_at_300_K_per_cm3": 5.7e+19, "valence_top_at": "zone-boundary point k = (0.5, 0.5, 0)", "distance_to_the_next_valence_band_of_its_spin_eV": 0.0, "distance_to_the_valence_top_of_the_other_spin_eV": 0.15}, "structure": {"cell": {"a": 7.595, "c": 8.783}, "sites": [["K", "4b", 0, 0.5, 0], ["Co", "2a", 0, 0, 0.2094], ["Br", "2a", 0, 0, 0.9308], ["Br", "8c", 0.2242, 0.2242, 0.2534]], "relaxed_in": "r²SCAN+U+rVV10 (U = 2.3 eV on Co)", "starting_structure": "a guess, made by putting other elements into a known structure and scaling its cell"}, "ground_state": {"method": "r²SCAN+U+rVV10", "program": "dft", "energy_above_hull_meV_per_atom": 96, "magnetic_order": "ferromagnetic"}, "notes_on_the_results": {"notes": ["HSE06 puts the conduction bottom at zone-boundary point k = (0.5, 0.5, 0.5), so the electrons' masses may differ from these.", "The gap of these bands, 0.23 eV, is well under HSE06's, 0.60, but HSE06 can overstate the gaps of such compounds, so either may be the nearer.", "The real crystal may be a metal, without these band edges."]}, "run_times": {"this_property": ["r²SCAN+U+rVV10 single point with band energies, 6 runs (8 atoms, 256 k-points, spin-polarised): from 13 s (bands at 38 k-points) to 47 s (bands at 320 k-points) on 16 vCPUs (Intel Xeon), summing to 3.2 min.", "BoltzTraP2, band interpolation and Boltzmann transport (8 atoms, 8 bands, 768 irreducible k-points): 34 s on 4 vCPUs (AMD EPYC).", "Together these used 53 vCPU-minutes."]}}